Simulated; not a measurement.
{"formula": "Hf2Pt3", "space_group": "I4/mmm", "property": "electric field gradients and quadrupole couplings", "method": {"name": "r²SCAN", "program": "dft", "known_error": "In our tests on 74 crystals, 83 quadrupole couplings of various elements lay typically 10% from the measured ones, and within 25% four times in five, though small ones can be far off."}, "notes": ["The gradients are for atoms at rest. Vzz is the tensor's principal value of largest size. A coupling is the size of eQVzz/h, for the isotope's tabulated quadrupole moment Q (Stone, IAEA, INDC(NDS)-0833, 2021). A site's number counts its element's sites in the structure's order.", "Spin–orbit coupling is left out, which can move the gradients at and beside Hf and Pt. In our tests it moved some heavy elements' by next to nothing, and Bi's in Bi₂Se₃ by over half."], "caution": "Some of these results are doubtful; see the notes after them.", "structure": {"cell": {"a": 3.463, "c": 14.693}, "sites": [["Hf", "4e", 0, 0, 0.3891], ["Pt", "2a", 0, 0, 0], ["Pt", "4e", 0, 0, 0.1945]], "relaxed_in": "r²SCAN", "starting_structure": "a calculated one from the Materials Project"}, "values": {"sites": {"Hf": {"Vzz_1e21_V_per_m2": 3.72, "asymmetry": 0.0, "Vzz_axis": "along c (towards a neighbouring Pt)", "isotope": "177Hf", "quadrupole_coupling_size_MHz": 303, "highest_NQR_line_MHz": 64.9}, "Pt1": {"Vzz_1e21_V_per_m2": null}, "Pt2": {"Vzz_1e21_V_per_m2": null}}}, "ground_state": {"method": "r²SCAN", "program": "dft", "energy_above_hull_meV_per_atom": 15, "magnetic_order": "none"}, "notes_on_the_results": {"notes": ["In 10²¹ V/m², Vzz comes out as −17.1 (asymmetry 0.00) at Pt1 and −20.0 (asymmetry 0.00) at Pt2. That isn't given as a value, since it's what is left of large parts that cancel, on which our codes have disagreed."]}, "run_times": {"this_property": ["r²SCAN single point with electric field gradients, 2 runs (5 atoms): 16 s (4,608 k-points) and 29 s (1,944 k-points) on 4 vCPUs (AMD EPYC)."]}}